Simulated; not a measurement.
{"formula": "NaHf2(AsO4)3", "space_group": "R-3c", "property": "point defect", "of": {"defect": "N on O's site", "site": ["O", "36f", 0.0111, 0.1923, 0.1902]}, "method": {"name": "DD-RSH-CAM supercell at one k-point, with the atoms held where r²SCAN left them after a search in PBEsol, and corrected for its size", "program": "VASP 6.6.1, with our DFT code for the band gap and the permittivities, and pydefect 0.10.1 for the correction", "known_error": "Four deep acceptors' levels were 0.4 to 1.2 eV deeper than measured."}, "notes": ["Charges from +1 to −1 were calculated, in a supercell of 108 atoms whose images lie 9.3 Å apart. There, at one mean-value k-point, away from Γ, VASP relaxed eleven defect structures with PBEsol, and then, with r²SCAN, the best at each charge that the defect held. A relaxation stops, often at its first step in the second functional, once it is predicted to gain under 4 meV more in the first or 8 meV in the second, and that gain is counted. One that runs out of steps may have up to 50 meV left. The size correction (after Kumagai and Oba) uses a static permittivity of 8.4 to 9.5 by axis. Of two sites it is on the one that is lowest at a charge of −1, by 0.08 eV in PBEsol. Its other charges were started only there, and on another site its levels may differ.", "VASP then ran DD-RSH-CAM on three of the defect's structures and on the perfect cell, with the atoms held. Those are the states that were stable in r²SCAN or might become so, and the hybrid hasn't tested any other charge. The valence-band top is the perfect cell's highest level, moved by r²SCAN's step from its k-point to the true top, and the gap of 8.8 eV is DD-RSH-CAM's by our DFT code. These values leave out spin–orbit coupling, which hardly changes the ground state's gap. DD-RSH-CAM's share of exact exchange falls from 100% at short range to 34% at long range, which is the inverse of the crystal's electronic permittivity, and is half way between at 0.4 Å. Where a band edge is made of d levels whose shell isn't full, DD-RSH-CAM's gap can be far too wide: by 1 to 3 eV in the monoxides from MnO to NiO (Liu et al., 2020, J. Phys.: Condens. Matter 32, 015502). In our tests it is 0.7 eV too wide in TiO₂, whose shell is empty, and in LiCoO₂, whose cobalt has no moment, it is 6.5 eV where HSE06 gives 4.2.", "The exact exchange is cut off at 7.4 Å, the radius of a sphere of the supercell's volume, but the nearest images lie only 9.3 Å apart. A bond's or an ion's electrons spread over an Å or two, so they partly exchange with their own copies, which lowers the valence band, and can put a level in DD-RSH-CAM too high in the gap by perhaps 0.2 eV.", "The remaining notes are on the crystal's structure and ground state.", "The gap in r²SCAN is typically 20 to 30% too narrow, by our tests."], "caution": "Some of these results are doubtful; see the notes after them.", "structure": {"cell": {"a": 9.168, "c": 22.932}, "sites": [["Na", "6b", 0, 0, 0], ["Hf", "12c", 0, 0, 0.1426], ["As", "18e", 0.2909, 0, 0.25], ["O", "36f", 0.0111, 0.1923, 0.1902], ["O", "36f", 0.0227, 0.1838, 0.9166]], "relaxed_in": "r²SCAN", "starting_structure": "a calculated one from the Materials Cloud three-dimensional crystals database, as copied in the data set Massive Atomic Diversity"}, "values": {"stable_charges": null, "transition_levels": null}, "ground_state": {"method": "r²SCAN", "program": "our DFT code", "energy_above_hull_meV_per_atom": 0, "magnetic_order": "none"}, "notes_on_the_results": {"notes": ["Its levels in DD-RSH-CAM aren't settled, since the exact exchange reaches too far for a supercell of this shape.", "Counting from the valence-band top, the study from r²SCAN's energies, in HSE06's gap of 6.2 eV, has (+1/0) at 1.55 eV; (0/−1) at 2.63 eV. That puts (+1/0) 4.65 eV and (0/−1) 3.56 eV below HSE06's conduction-band bottom.", "These further numbers aren't settled. By DD-RSH-CAM's own states, at +1, 0 and −1, (+1/0) lies 3.57 eV above the valence-band top, and (0/−1) lies 4.08 eV below the conduction-band bottom."]}, "run_times": {"this_property": ["Our DFT code, r²SCAN DFPT permittivity and Born charges with their ground state (36 atoms, 16 k-points, further k-points of its own for the field's response): 29 s on 16 vCPUs (Intel Xeon).", "Our DFT code, RPA@r²SCAN dielectric matrix at one q-point with its ground state (36 atoms, 1 k-point, 2,321 empty bands, 100 eV screening cutoff): 85 s on 16 vCPUs (Intel Xeon).", "Our DFT code, DD-RSH-CAM single point (36 atoms, 2×2×2 k-mesh): 2.2 min on 16 vCPUs (Intel Xeon).", "Our DFT code, HSE06 single point (36 atoms, 2×2×2 k-mesh): 71 s on 16 vCPUs (AMD EPYC).", "Our DFT code, r²SCAN single point with band energies (36 atoms, 50 k-points, bands at 4 k-points): 10 s on 16 vCPUs (AMD EPYC).", "Our DFT code, r²SCAN DFPT Γ-point phonons, permittivity and Born charges with their ground state (36 atoms, 16 k-points, further k-points of its own for the field's response): 96 s on 16 vCPUs (AMD EPYC).", "pydefect, finite-size charge corrections, 12 runs: 2 to 3 s each on 4 vCPUs, summing to 30 s.", "Its runs, timed or not, include those on the perfect crystal, and the semilocal search for the defect's structures."]}}